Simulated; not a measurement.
{"formula": "ErZnAsO", "space_group": "P4/nmm", "property": "surface energy and band edges", "of": {"face": "(0 0 1)", "termination": "half a plane of Zn, with As at 1.62 Å beneath it as cut"}, "method": {"name": "r²SCAN on a slab, with HSE06 for the band edges that are marked so", "program": "our DFT code", "known_error": "In our tests on ten faces, ionisation energies were on average 0.4 eV off in HSE06 and 0.8 in r²SCAN, and up to 1.1 and 1.7 too low (MgO), and seven faces' affinities 0.3 and 0.4 eV off on average, and up to 0.9 and 1.2; the surface energy is untested."}, "notes": ["The band edges given are the crystal's own.", "The surface stress is rough: in our test on one face of a metal, it went from 0.8 to 1.9 N/m with the mesh and the thickness.", "The cut leaves half of one plane on each side, and a face that ends in a whole plane can have very different values.", "The cut breaks 26.3 Zn–As (2.53 Å) bonds per nm², besides 13.1 Zn–Zn (2.76 Å) contacts, for the two new faces together.", "The band edges leave out the 4f levels of Er, which may really lie in the gap and set the ionisation energy or the affinity.", "The slab is bare and stoichiometric. A learned potential (PET-OMat) chose its cut and starting positions, from which r²SCAN relaxed it, with its middle held. A reconstruction may have been missed.", "The remaining notes are on the crystal's structure and ground state.", "Er is calculated as trivalent, with its 4f electrons held in the core, so their moment and levels are left out. Its PAW file is pslibrary's, regenerated with an added f projector that was set by agreement with VASP.", "The gap in r²SCAN is typically 20 to 30% too narrow, by our tests."], "caution": "Some of these results are doubtful; see the notes after them.", "values": {"surface_energy_J_per_m2": 1.26, "ionisation_energy_eV": 4.83, "electron_affinity_eV": 3.26, "ionisation_energy_hse06_eV": 4.89, "electron_affinity_hse06_eV": 3.15, "work_function_eV": 4.73, "gap_at_face_eV": 0.0, "tensile_surface_stress_averaged_over_directions_N_per_m": -0.3, "outer_atoms_move_out_from_slab_middle_A": {"Zn": -0.81}}, "structure": {"origin_choice": 2, "cell": {"a": 3.901, "c": 8.821}, "sites": [["Er", "2c", 0.25, 0.25, 0.3799], ["Zn", "2a", 0.75, 0.25, 0], ["As", "2c", 0.25, 0.25, 0.817], ["O", "2b", 0.75, 0.25, 0.5]], "relaxed_in": "r²SCAN", "starting_structure": "a calculated one from the Materials Project", "slab": {"atoms": 48, "thickness_A": 26.5, "surface_cell": {"a": 5.52, "b": 5.52, "gamma": 90.0}}}, "ground_state": {"method": "r²SCAN", "program": "our DFT code", "energy_above_hull_meV_per_atom": 0, "magnetic_order_without_4f_moments": "none"}, "notes_on_the_results": {"notes": ["The face has states of its own at the Fermi level. Moments or a larger reconstruction could open a gap and lower the energy.", "HSE06 was run on a mesh that is coarse for a slab with no gap, so its band edges are less sure.", "Another cut of this face, which the learned potential puts about as low or lower, wasn't calculated to the end or failed a check."]}, "run_times": {"this_property": ["The learned potential PET-OMat, first guess at the structure, which DFT may not use (8 atoms): 10 s on 4 vCPUs (AMD EPYC).", "The learned potential PET-OMat, screening and relaxations of candidate slabs, 3 runs (at most 128 atoms): from 41 s (1 face) to 3.2 min (12 faces) on 16 vCPUs, summing to 4.9 min.", "Our DFT code, r²SCAN relaxation in a fixed cell, 9 runs (cell with vacuum): from 14 s (32 atoms, 9 k-points, 5 steps) to 46 s (48 atoms, 49 k-points, 4 steps) on 16 vCPUs (AMD EPYC), summing to 4.3 min.", "Our DFT code, r²SCAN single point, 12 runs: from 8 s (8 atoms, 108 k-points) to 53 s (32 atoms, 12 k-points, cell with vacuum) on 4 vCPUs (AMD EPYC), summing to 5.8 min.", "Our DFT code, r²SCAN single point, 7 runs: from 20 s (40 atoms, 18 k-points, cell with vacuum) to 84 s (48 atoms, 100 k-points, cell with vacuum) on 16 vCPUs (AMD EPYC), summing to 4.6 min.", "Our DFT code, r²SCAN single point with band energies, 3 runs (bands at 21 k-points, cell with vacuum): from 41 s (40 atoms, 18 k-points) to 47 s (48 atoms, 12 k-points) on 16 vCPUs (AMD EPYC), summing to 2.2 min.", "Our DFT code, r²SCAN single point with band energies (8 atoms, 64 k-points, bands at 1 k-point): 7 s on 4 vCPUs (AMD EPYC).", "Our DFT code, HSE06 single point with band energies (8 atoms, 64 k-points, bands at 1 k-point): 26 s on 16 vCPUs (AMD EPYC).", "Our DFT code, HSE06 single point, 4 runs (cell with vacuum): from 5.0 min (24 atoms, 8 k-points) to 46 min (32 atoms, 16 k-points) on 16 vCPUs (AMD EPYC), summing to 1.7 h.", "Together these used 32 vCPU-hours.", "These runs were for 5 cuts of its faces together."]}}